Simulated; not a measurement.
{"formula": "Fe(O2)F2", "space_group": "P-1", "property": "band gap", "method": {"name": "HSE06, without phonons or spin–orbit coupling", "program": "dft", "known_error": "In our tests on 44 magnetic insulators of 3d metals, HSE06 missed the measured gap, mostly an edge of absorption, by 0.7 eV on average, and was usually too wide."}, "notes": ["Those differ slightly, which adds to the error of any difference between the runs, and can by itself fail a check.", "Whether the gap is direct is judged in the zone of the magnetic cell, which is twice as large as the crystal's primitive cell and folds its bands.", "Excitations within a partly filled d shell can absorb light far below this gap.", "The remaining notes are on the crystal's structure and ground state.", "r²SCAN+U+rVV10 can choose the wrong magnetic order, or give one to a crystal that really has none."], "caution": "The crystal's structure or ground state is in some doubt; see the notes after the results.", "structure": {"cell": {"a": 3.21, "b": 3.226, "c": 7.341, "alpha": 89.88, "beta": 86.01, "gamma": 62.84}, "sites": [["Fe", "1a", 0, 0, 0], ["O", "2i", 0.0782, 0.8831, 0.5652], ["F", "2i", 0.3512, 0.3171, 0.8753]], "relaxed_in": "r²SCAN+U+rVV10 (U = 2.5 eV on Fe)", "starting_structure": "a calculated one from the Alexandria database"}, "values": {"band_gap_eV": 2.92, "gap_type": "indirect, but nearly direct", "least_direct_gap_eV": 2.94, "sizes_of_the_largest_moments_within_atomic_spheres_μB": {"Fe": 3.47, "O": 0.56}}, "ground_state": {"method": "r²SCAN+U+rVV10", "program": "dft", "energy_above_hull_meV_per_atom": 198, "band_gap_eV": 1.89, "magnetic_order": "antiferromagnetic", "kind_of_order_is_decided_in_this_method": null}, "notes_on_the_results": {"notes": ["The remaining notes are on the crystal's structure and ground state.", "The crystal's relaxation began in space group C2/m with 5 atoms in the primitive cell, and didn't keep that symmetry.", "The crystal holds O₂ or O₃ units that are hardly reduced. They gain from oxygen's fitted energy without having reacted, so it looks more stable than it is."]}, "run_times": {"this_property": ["HSE06 single point with band energies (10 atoms, 63 k-points, bands at 8 k-points, spin-polarised): 38 s on 16 vCPUs (Intel Xeon).", "PBEsol+U single point (10 atoms, 20 k-points, spin-polarised): 6 s on 4 vCPUs (Intel Xeon).", "PBEsol+U single point (10 atoms, 20 k-points, spin-polarised): 9 s on 16 vCPUs (Intel Xeon).", "PBEsol+U search for the lowest filling of the orbitals (10 atoms, 20 k-points, spin-polarised, light settings): 22 s on 4 vCPUs (Intel Xeon).", "HSE06 single point with band energies (10 atoms, 63 k-points, bands at 8 k-points, spin-polarised): 8.8 min on 16 vCPUs (Intel Xeon).", "Together these used 2.6 vCPU-hours."]}}